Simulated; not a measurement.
{"material": "amorphous Zr₆₁Al₂₃Hf₁₆ oxide", "family": "amorphous high-κ oxides", "design": {"base": "Zr", "second": "Hf", "second_percent": 16, "third": "Al", "third_percent": 23, "fourth": null, "fourth_percent": 0, "nitrogen": 0}, "nominal_atomic_percent": {"Al": 7.97, "Hf": 5.55, "O": 65.34, "Zr": 21.14}, "method": "One cell of this glass, which learned potentials quenched from the melt and DFT then relaxed. One cell's values scatter about the glass's. Springs kept the hot anions from pairing. So fast a quench leaves more disorder than a real glass has, and the composition may really crystallise or unmix. VASP then calculated the cells in r²SCAN+rVV10 at one k-point, without spin. A cell counts as relaxed if no force is over 0.15 eV/Å. A learned potential proposes how the ions follow a strain or a field, and directions in which it slides are pinned. That can leave one cell's modulus a fifth too high. The moduli are Voigt's averages, an upper bound. Neighbours are counted within 1.32 times the cation's usual distance to its three nearest anions, and their means are over the cations. The mean bond length averages each kind of bond's median. The formation energy is from the elements' crystals and molecules, whose runs had their own cutoff and k-meshes, with no correction. The electrons' responses are plain r²SCAN's. The spectrum is of independent electrons on a finer mesh, with the empty bands raised by HSE06's shift. Tauc's line is fitted where α is 30,000 to 200,000 per cm, and no gap is given where it ends well below the cells' lowest transitions. The index is at 633 nm, from ε∞ in a finite field, with that spectrum's dispersion.", "check_against_measurements": {"summary": "Against measurements on dense films and bulk glasses of oxides and oxynitrides, this method's mean error, and its root-mean-square error in a change, were: density 1% low and 5% (45 cases); Young's modulus 18% low and 21% (29 cases); index 1% high and 3% (34 cases); dielectric constant κ 3% low and 37% (76 cases); Tauc gap 13% low and 23% (31 cases, and 1 with no value). Over amorphous materials of all sorts, they were 1% high and 2% for 50 bond lengths, and 1% high and 13% for 53 coordination numbers. No formation energy or thermal conductivity was compared.", "properties": {"density": {"bar": "met", "least_change_taken_as_resolved": "12%"}, "Young's modulus": {"bar": "missed, with an error in a change of 21% (23% among films), against a bar of 11% and 64% for predicting no change", "least_change_taken_as_resolved": "26%"}, "refractive index": {"bar": "missed, with an error in a change of 4.1% among films, against a bar of 3.5% and 19% for predicting no change", "least_change_taken_as_resolved": "7%"}, "dielectric constant κ": {"bar": "missed, with an error in a change of 37% (45% among films), against a bar of 15% and 90% for predicting no change", "least_change_taken_as_resolved": "57%"}, "Tauc gap": {"bar": "missed, with an error in a change of 23%, against a bar of 9% and 39% for predicting no change", "least_change_taken_as_resolved": "26%"}, "mean bond length": {"bar": "missed, with an error in a change of 2.7% among films, against a bar of 2% and 22% for predicting no change", "least_change_taken_as_resolved": "4%"}, "mean coordination number": {"bar": "missed, with an error in a change of 13% (15% among films), against a bar of 10% and 69% for predicting no change", "least_change_taken_as_resolved": "17%"}}}, "known_limit": "In the comparison with measurements, five of nine films with much La or Zr had a calculated κ of 1.6 to 1.8 times the measured one, though two of LaLuO₃ had a third too little. So a rise in κ that comes from adding either may not be real.", "atoms_in_the_cell": {"Al": 8, "Hf": 6, "O": 66, "Zr": 21}, "density_g_per_cm3": 5.848, "youngs_modulus_gpa": 136.605, "mean_coordination": 6.086, "mean_bond_length_angstrom": 2.077, "formation_energy_ev_per_atom": -3.581, "static_dielectric_constant": 17.587, "refractive_index": 2.085, "tauc_gap_ev": 5.261, "bulk_modulus_gpa": 136.048, "shear_modulus_gpa": 51.253, "electronic_dielectric_constant": 4.214, "hse06_gap_between_levels_at_gamma_ev": 5.083, "failures": [], "structure_from_the_learned_potential": {"cubic_cell_side_angstrom": 10.672, "positions_angstrom": {"Al": [[9.896, 2.452, 7.061], [8.704, 9.009, 2.286], [4.0, 2.036, 4.019], [6.929, 9.742, 7.266], [7.832, 9.382, 10.022], [0.948, 4.31, 9.12], [9.973, 5.795, 10.415], [0.305, 8.681, 0.87]], "Hf": [[2.728, 6.41, 0.903], [5.06, 7.123, 5.642], [0.182, 5.895, 6.587], [2.806, 3.113, 0.7], [7.288, 6.443, 8.235], [3.155, 4.93, 4.094]], "O": [[4.18, 3.463, 9.685], [2.945, 8.981, 8.261], [4.919, 3.648, 4.288], [6.484, 5.135, 2.057], [5.015, 9.306, 2.514], [3.769, 5.627, 5.942], [1.876, 5.948, 2.688], [3.982, 4.78, 1.286], [2.792, 0.982, 0.202], [10.339, 7.113, 4.713], [4.644, 7.355, 0.79], [0.551, 7.088, 0.171], [4.328, 6.577, 3.627], [10.63, 3.474, 3.144], [4.172, 8.926, 5.369], [5.055, 7.008, 7.703], [7.901, 7.526, 2.707], [2.827, 3.111, 2.866], [7.522, 2.935, 0.238], [9.063, 9.027, 0.549], [8.867, 6.152, 6.761], [9.088, 9.393, 5.041], [6.709, 8.161, 9.495], [7.156, 8.026, 6.759], [5.832, 5.55, 9.609], [1.246, 5.069, 5.001], [6.368, 8.269, 4.388], [3.024, 6.841, 9.532], [4.45, 0.881, 5.452], [0.883, 2.222, 1.212], [8.265, 2.722, 7.577], [4.322, 3.24, 7.054], [4.52, 9.928, 10.526], [7.412, 2.625, 5.074], [10.228, 1.312, 8.386], [1.645, 2.657, 9.305], [8.148, 10.227, 8.472], [10.447, 0.369, 3.473], [3.125, 1.053, 8.04], [7.061, 0.111, 5.783], [1.55, 10.28, 5.65], [8.752, 5.216, 4.166], [6.547, 5.894, 4.932], [8.172, 2.453, 2.709], [6.394, 4.686, 7.337], [2.148, 8.626, 1.386], [9.499, 1.259, 0.213], [2.386, 2.488, 5.208], [0.73, 9.601, 10.003], [5.279, 9.978, 7.961], [10.132, 1.827, 5.459], [0.848, 7.775, 6.917], [0.309, 3.778, 7.281], [5.488, 1.244, 3.179], [7.719, 10.422, 2.852], [2.8, 0.62, 3.162], [10.449, 8.654, 2.578], [2.385, 4.705, 7.971], [1.767, 4.749, 0.081], [6.212, 1.785, 8.562], [7.019, 0.183, 10.64], [0.331, 5.984, 8.69], [8.548, 6.376, 9.658], [9.719, 5.257, 1.473], [5.079, 2.1, 0.779], [10.044, 3.976, 10.018]], "Zr": [[10.606, 5.518, 3.313], [6.822, 1.32, 1.609], [1.102, 1.889, 3.695], [6.991, 4.229, 3.841], [2.393, 2.808, 7.22], [4.597, 1.01, 9.508], [6.313, 2.787, 6.766], [8.202, 7.213, 4.989], [0.702, 1.021, 10.07], [5.756, 4.182, 0.339], [4.358, 5.041, 8.11], [5.582, 10.18, 4.327], [8.216, 1.556, 9.275], [4.657, 8.241, 9.396], [5.819, 7.261, 2.465], [8.606, 0.93, 4.474], [0.266, 9.168, 4.579], [3.269, 10.203, 6.645], [3.395, 10.121, 1.602], [1.346, 7.881, 8.857], [9.674, 3.164, 1.251]]}}, "structure_relaxed_by_dft": {"cubic_cell_side_angstrom": 10.654, "positions_angstrom": {"Al": [[9.871, 2.446, 7.037], [8.701, 8.993, 2.29], [3.991, 2.033, 4.021], [6.912, 9.731, 7.259], [7.834, 9.357, 9.999], [0.936, 4.306, 9.106], [9.948, 5.788, 10.398], [0.31, 8.66, 0.877]], "Hf": [[2.72, 6.401, 0.902], [5.046, 7.114, 5.626], [0.183, 5.878, 6.569], [2.794, 3.113, 0.69], [7.27, 6.431, 8.215], [3.156, 4.917, 4.086]], "O": [[4.164, 3.478, 9.669], [2.942, 8.969, 8.261], [4.915, 3.639, 4.298], [6.47, 5.121, 2.054], [5.026, 9.301, 2.498], [3.769, 5.604, 5.934], [1.874, 5.922, 2.685], [3.974, 4.78, 1.288], [2.797, 0.988, 0.204], [10.328, 7.094, 4.718], [4.636, 7.35, 0.785], [0.557, 7.072, 0.173], [4.313, 6.578, 3.62], [10.61, 3.464, 3.133], [4.159, 8.915, 5.35], [5.037, 7.009, 7.686], [7.901, 7.508, 2.711], [2.826, 3.105, 2.852], [7.516, 2.924, 0.244], [9.059, 9.004, 0.552], [8.847, 6.156, 6.758], [9.06, 9.369, 5.034], [6.7, 8.159, 9.453], [7.125, 8.018, 6.742], [5.819, 5.554, 9.592], [1.251, 5.051, 4.992], [6.355, 8.259, 4.374], [3.016, 6.813, 9.512], [4.453, 0.894, 5.462], [0.883, 2.206, 1.204], [8.24, 2.703, 7.544], [4.297, 3.221, 7.057], [4.52, 9.912, 10.509], [7.404, 2.615, 5.063], [10.224, 1.315, 8.355], [1.646, 2.668, 9.298], [8.149, 10.207, 8.451], [10.431, 0.349, 3.465], [3.081, 1.046, 8.039], [7.041, 0.121, 5.785], [1.547, 10.289, 5.646], [8.746, 5.196, 4.177], [6.531, 5.891, 4.905], [8.158, 2.433, 2.705], [6.379, 4.678, 7.315], [2.152, 8.602, 1.385], [9.488, 1.248, 0.208], [2.398, 2.496, 5.186], [0.733, 9.585, 9.999], [5.266, 9.987, 7.949], [10.126, 1.822, 5.439], [0.888, 7.752, 6.885], [0.292, 3.778, 7.264], [5.474, 1.247, 3.173], [7.709, 10.398, 2.853], [2.813, 0.61, 3.174], [10.442, 8.62, 2.585], [2.358, 4.707, 7.95], [1.745, 4.745, 0.087], [6.202, 1.801, 8.561], [7.015, 0.169, 10.618], [0.318, 5.979, 8.673], [8.53, 6.387, 9.647], [9.698, 5.249, 1.468], [5.074, 2.097, 0.765], [10.011, 3.968, 9.988]], "Zr": [[10.592, 5.51, 3.305], [6.805, 1.308, 1.601], [1.101, 1.88, 3.695], [6.997, 4.218, 3.832], [2.368, 2.805, 7.206], [4.584, 1.001, 9.477], [6.275, 2.767, 6.742], [8.184, 7.205, 4.987], [0.712, 1.018, 10.047], [5.745, 4.173, 0.332], [4.336, 5.042, 8.091], [5.57, 10.164, 4.32], [8.206, 1.561, 9.254], [4.648, 8.213, 9.395], [5.819, 7.241, 2.462], [8.588, 0.926, 4.464], [0.269, 9.145, 4.596], [3.263, 10.185, 6.642], [3.395, 10.107, 1.6], [1.341, 7.867, 8.835], [9.654, 3.155, 1.248]]}}, "run_times": ["melt and quench on the learned potential PET-MAD-S 1.6 (with VASP's single points, to correct its pressure), 6 runs (98 to 101 atoms): 4,146 to 7,650 s each on 4 vCPUs (AMD EPYC, Intel Xeon).", "r²SCAN+rVV10 relaxation in VASP, 6 runs (98 to 101 atoms): 244 to 600 s each on 16 vCPUs (AMD EPYC, Intel Xeon).", "r²SCAN response to a field in VASP, 4 runs (98 to 101 atoms): 960 to 2,057 s each on 16 vCPUs (AMD EPYC, Intel Xeon).", "r²SCAN+rVV10 force constants in VASP, 4 runs (98 to 101 atoms): 568 to 1,031 s each on 16 vCPUs (AMD EPYC, Intel Xeon).", "r²SCAN+rVV10 elastic constants in VASP, 6 runs (98 to 101 atoms): 828 to 1,338 s each on 16 vCPUs (AMD EPYC, Intel Xeon).", "HSE06 levels in VASP, 4 runs (98 to 101 atoms): 306 to 355 s each on 16 vCPUs (AMD EPYC).", "r²SCAN optical spectrum in VASP, 4 runs (98 to 101 atoms): 718 to 1,359 s each on 16 vCPUs (AMD EPYC)."]}